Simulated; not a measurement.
{"formula": "C7H6ClN3", "space_group": "P2_1/c", "property": "effective masses", "method": {"name": "r²SCAN+rVV10 without spin–orbit coupling or phonons, as the bare bands' conductivity masses, averaged over each edge's carriers at 300 K", "program": "The DFT code and BoltzTraP2 26.3.1", "known_error": "We have no test on crystals of molecules, whose masses depend strongly on the functional, and whose real carriers often hop as small polarons."}, "notes": ["A carrier's mass is the harmonic mean over directions.", "The distance to the next band is the least at one k-point, among the states within 0.1 eV of the edge.", "Values are capped at 50 mₑ. A heavier mass is only rough, and the interpolation's noise can make it far too light.", "Coordinates of k are in the reciprocal axes of the conventional cell.", "The remaining notes are on the crystal's structure and ground state.", "In a crystal of molecules, the gap in r²SCAN+rVV10 was typically 35 to 45% narrower than by G₀W₀ in our tests."], "values": {"electron_mass_mₑ": 2.8, "electron_masses_by_direction_mₑ": {"at 4° from a": 1.9, "along b": 2.5, "at 4° from the normal to the ab plane": 7.3}, "electron_density_of_states_mass_mₑ": 2.8, "effective_density_of_conduction_states_at_300_K_per_cm3": 1.2e+20, "conduction_bottom_at": "zone-boundary point k = (0.5, 0, 0)", "distance_to_the_next_conduction_band_eV": 0.0, "hole_mass_mₑ": 2.8, "hole_masses_by_direction_mₑ": {"along a": 1.5, "along b": 2.7, "normal to the ab plane": "over 50"}, "hole_density_of_states_mass_mₑ": 4.0, "effective_density_of_valence_states_at_300_K_per_cm3": 2e+20, "valence_top_at": "zone-boundary point k = (0.5, 0, 0)", "distance_to_the_next_valence_band_eV": 0.0}, "structure": {"cell": {"a": 7.176, "b": 9.469, "c": 10.776, "beta": 108.17}, "sites": [["C", "4e", 0.0749, 0.1767, 0.4573], ["C", "4e", 0.2091, 0.0776, 1.0009], ["C", "4e", 0.227, 0.5272, 0.4133], ["C", "4e", 0.2715, 0.0584, 0.1357], ["C", "4e", 0.3075, 0.6589, 0.4586], ["C", "4e", 0.3538, 0.5718, 0.6789], ["C", "4e", 0.3706, 0.679, 0.5923], ["H", "4e", 0.0429, 0.6302, 0.1216], ["H", "4e", 0.0421, 0.1809, 0.5492], ["H", "4e", 0.2548, 0.1394, 0.2025], ["H", "4e", 0.318, 0.7412, 0.3914], ["H", "4e", 0.408, 0.5913, 0.783], ["H", "4e", 0.434, 0.7204, 0.1318], ["N", "4e", 0.0931, 0.1528, 0.7944], ["N", "4e", 0.1223, 0.1872, 0.922], ["N", "4e", 0.1537, 0.0256, 0.7886], ["Cl", "4e", 0.2815, 0.0561, 0.4836]], "relaxed_in": "r²SCAN+rVV10", "starting_structure": "a measured one from the Crystallography Open Database"}, "ground_state": {"method": "r²SCAN+rVV10", "program": "dft", "energy_above_hull_meV_per_atom": 340, "magnetic_order": "none"}, "notes_on_the_results": {"notes": ["Holes, whose edge lies at the zone-boundary point k = (0.5, 0, 0): 1.49 mₑ along a, 2.69 along b and 50 normal to the ab plane, with a harmonic mean of 2.82. Their density-of-states mass, with all bands and valleys, is 3.96 mₑ. At the edge's own wavevector, the next band lies 0.04 eV lower. Among the states within 0.1 eV of the edge, that vertical distance falls to zero.", "The remaining notes are on the crystal's structure and ground state.", "Its volume ends 7% smaller than in the measured structure from which it began. The calculation leaves out thermal and zero-point expansion."]}, "run_times": {"this_property": ["r²SCAN+rVV10 single point with band energies, 5 runs (68 atoms, 20 k-points): from 27 s (bands at 26 k-points) to 1.7 min (bands at 320 k-points) on 16 vCPUs (Intel Xeon), summing to 5.1 min.", "BoltzTraP2, band interpolation and Boltzmann transport (68 atoms, 8 bands, 334 irreducible k-points): 3 s on 4 vCPUs (Intel Xeon).", "Together these used 82 vCPU-minutes."]}}